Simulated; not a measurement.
{"formula": "Ba2CaCuMn2F14", "space_group": "C2/c", "property": "lattice thermal conductivity", "of": {"temperature_K": 300}, "method": {"name": "the phonons' Boltzmann equation with three-phonon, four-phonon and isotope scattering but none by spins, and wave-like tunnelling between branches, on forces from r²SCAN+U", "program": "The DFT code, phono3py 4.13 and FourPhonon 1.3, with our own scripts for the force constants", "known_error": "In our test of r²SCAN near 300 K on 7 crystals with such strongly damped phonons, it was typically a factor of 1.4 from the measured value, and mostly too low. None of those was a metal or a magnet, or held hydrogen."}, "notes": ["The crystal is taken as perfectly ordered, and any mixing of its elements on one kind of site, as in a solid solution, would usually lower the conductivity, and greatly if their masses differ widely.", "The conductivity is a mean over directions, for the perfect lattice as it is at 0 K, whether or not that survives to this temperature.", "The force constants were fitted to the forces in 70 randomly displaced supercells, with Born charges found by perturbation theory with PBEsol+U, on the crystal as relaxed in that, with a U of 7 eV on Cu and 3.9 eV on Mn.", "The forces are those of the ferrimagnetic state that was calculated, at 0 K. Heat that the spins carry is left out, and so is their scattering of phonons. That scattering would lower the lattice's part, above all where the spins are disordered. In our test at 300 K, MnF₂, MnO and MnTe, and NiO and Fe₂O₃ with a U, came out at 0.7 to 1.4 times their measured conductivities, but Cr₂O₃ at 3.4 times.", "The strongest bonds set the cubic forces' share, which says little of a loosely held atom.", "The carriers' medians are weighted by the heat that each mode carries, and that of the free path needn't be the product of the other two. These medians follow whichever modes still carry the heat, so more scattering can raise them.", "Branches are counted from the lowest at each wavevector.", "The phonons' mesh has 126 wavevectors, and a listed mode's share of the heat is that of all its equivalent wavevectors together. The modes nearest Γ also stand for the longer waves that the mesh misses, so their shares, and those of the lowest frequencies, depend on the mesh.", "Tunnelling between branches is in the conductivity, and is left out of the shares of the heat and of the medians.", "The heat capacity and the diffusivity too are the vibrations' alone.", "Wavevectors q are in the reciprocal axes of the conventional cell.", "The remaining notes are on the crystal's structure and ground state.", "r²SCAN+U can choose the wrong magnetic order, or give one to a crystal that really has none."], "caution": "Some of these results are doubtful; see the notes after them.", "values": {"conductivity_W_per_m_K": 1.2, "conductivity_by_axis_W_per_m_K": {"a": 1.1, "b": 1.3, "c": 1.2}, "isotopically_pure_conductivity_W_per_m_K": 1.2, "conductivity_in_100_nm_grains_W_per_m_K": 1.1, "conductivity_by_axis_within_one_100_nm_grain_W_per_m_K": {"a": 0.96, "b": 1.2, "c": 1.1}, "frequency_below_which_heat_is_carried_in_100_nm_grains_cm-1": {"50%": 43, "90%": 220}, "percent_of_heat_by_the_lowest_three_branches_in_100_nm_grains": 60, "lattice_thermal_diffusivity_mm2_per_s": 0.46, "isochoric_heat_capacity_MJ_per_m3_K": 2.61, "heat_carriers": {"median_free_path_nm": 15, "median_speed_km_per_s": 2.2, "median_lifetime_ps": 6.2, "percent_of_heat_capacity_that_carries_half_the_heat": 0.46}, "frequency_below_which_heat_is_carried_cm-1": {"50%": 40, "90%": 167}, "percent_of_heat_by_frequency_cm-1": {"0 to 50": 66, "50 to 100": 19, "100 to 150": 4, "150 to 200": 2, "200 to 250": 2, "250 to 300": 2, "300 to 350": 1, "over 350": 4}, "percent_of_heat_by_branch": {"1": 28, "2": 25, "3": 13, "4": 5, "5": 7, "6": 1, "7 to 120": 21}, "modes_that_carry_the_most_heat": [{"branch": 1, "at": "q = (1/3, 0, 0)", "equivalent_wavevectors": 2, "frequency_cm-1": 18, "speed_km_per_s": 2.3, "lifetime_ps": 30, "percent_of_heat": 4.3}, {"branch": 3, "at": "q = (0, 1/7, 0)", "equivalent_wavevectors": 2, "frequency_cm-1": 40, "speed_km_per_s": 4.2, "lifetime_ps": 6.9, "percent_of_heat": 3.8}, {"branch": 2, "at": "q = (0, 0, 1/3)", "equivalent_wavevectors": 2, "frequency_cm-1": 18, "speed_km_per_s": 2.4, "lifetime_ps": 23, "percent_of_heat": 3.6}, {"branch": 1, "at": "q = (0, 0, 1/3)", "equivalent_wavevectors": 2, "frequency_cm-1": 17, "speed_km_per_s": 2.2, "lifetime_ps": 28, "percent_of_heat": 3.6}, {"branch": 2, "at": "q = (1/3, 1/7, 0)", "equivalent_wavevectors": 4, "frequency_cm-1": 28, "speed_km_per_s": 2.3, "lifetime_ps": 12, "percent_of_heat": 3.1}, {"branch": 1, "at": "q = (0, 1/7, 0)", "equivalent_wavevectors": 2, "frequency_cm-1": 22, "speed_km_per_s": 2.4, "lifetime_ps": 17, "percent_of_heat": 3.0}, {"branch": 3, "at": "q = (1/3, 0, 0)", "equivalent_wavevectors": 2, "frequency_cm-1": 35, "speed_km_per_s": 3.9, "lifetime_ps": 6.7, "percent_of_heat": 2.9}, {"branch": 1, "at": "q = (1/3, 1/7, 0)", "equivalent_wavevectors": 4, "frequency_cm-1": 27, "speed_km_per_s": 2.0, "lifetime_ps": 14, "percent_of_heat": 2.9}], "heat_capacity_weighted_anharmonic_linewidth_percent_of_frequency": 4.3, "cubic_forces_at_classical_thermal_displacements_percent_of_harmonic": 20, "four_phonon_percent_of_heat_carrying_phonons_scattering": 12, "tunnelling_percent_of_conductivity": 36}, "structure": {"cell": {"a": 13.675, "b": 5.396, "c": 14.865, "beta": 93.56}, "sites": [["Ba", "8f", 0.1883, 0.441, 0.1252], ["Ca", "4e", 0, 0.926, 0.25], ["Cu", "4a", 0, 0, 0], ["Mn", "8f", 0.122, 0.4813, 0.3776], ["F", "8f", 0.0047, 0.4263, 0.6566], ["F", "8f", 0.0532, 0.0694, 0.1179], ["F", "8f", 0.0825, 0.2857, 0.49], ["F", "8f", 0.1212, 0.2192, 0.2939], ["F", "8f", 0.1377, 0.2382, 0.9537], ["F", "8f", 0.1609, 0.2765, 0.7724], ["F", "8f", 0.2493, 0.0849, 0.5922]], "relaxed_in": "r²SCAN+U (U = 1.7 eV on Mn)", "starting_structure": "a calculated one from the Materials Project"}, "ground_state": {"method": "r²SCAN+U", "program": "dft", "energy_above_hull_meV_per_atom": 0, "magnetic_order": "ferrimagnetic", "kind_of_order_is_decided_in_this_method": false}, "notes_on_the_results": {"notes": ["The conductivity would be 9% higher without four-phonon scattering, and unchanged in the relaxation-time approximation.", "Our own correction for the longest sound waves, which phono3py's mesh samples poorly, gives 13% of the conductivity.", "The grains' walls are taken to scatter every phonon. The conductivity in grains includes 0.44 W/(m K) of tunnelling, which was calculated again with the walls' scattering added to the modes' widths. The values by axis within one grain include tunnelling.", "Tunnelling isn't calculated again for the mean values without four-phonon scattering and with one isotope of each element, but is held at 0.44 W/(m K).", "By the fitted force constants, the lowest optical mode at Γ is 46 cm⁻¹, moving the atoms mostly along a, with 40% of its kinetic energy on F, 33% on Ba, 17% on Cu and 10% on Mn; and the lowest mode of the waves that double the cell, at q = (0, 0, 1/2), is 24 cm⁻¹, moving the atoms mostly along a, with 36% of its kinetic energy on F, 35% on Ba and 14% on Mn. Under 40 cm⁻¹ the fit can be off by tens of cm⁻¹, and can hide a weak instability. A mode can be low because its atoms are heavy, so these shares needn't show which atom is held most loosely.", "At 300 K its phonons are strongly damped. Heat then also shifts their frequencies, which is left out, and can change the value by a third or more.", "A separate calculation of its harmonic spectrum, by frozen waves, found no imaginary mode at its own wavevectors.", "The remaining notes are on the crystal's structure and ground state.", "The magnetic order is undecided, since the lowest states are too close to rank with confidence.", "The crystal has moments on Cu, which has no U, and in our tests on such compounds the gap in r²SCAN+U was typically a third of HSE06's."]}, "run_times": {"this_property": ["Drawing of randomly displaced supercells: 5 s on 4 vCPUs (Intel Xeon).", "r²SCAN+U single point, 74 runs (spin-polarised): from 39 s (120 atoms, 4 k-points) to 7.3 min (120 atoms, 18 k-points) on 16 vCPUs, summing to 3.2 h.", "PBEsol+U single point, 2 runs (40 atoms, 24 k-points, spin-polarised): 59 s each on 4 vCPUs (Intel Xeon 6975P-C).", "PBEsol+U single point (40 atoms, 80 k-points, spin-polarised): 48 s on 16 vCPUs (AMD EPYC).", "PBEsol+U search for the lowest filling of the orbitals (40 atoms, 9 k-points, spin-polarised, light settings): 75 s on 4 vCPUs (Intel Xeon 6975P-C).", "PBEsol+U relaxation (40 atoms, 24 k-points, spin-polarised, 6 steps): 94 s on 4 vCPUs (Intel Xeon 6975P-C).", "PBEsol+U single point with band energies (40 atoms, 80 k-points, bands at 52 k-points, spin-polarised): 66 s on 16 vCPUs (AMD EPYC).", "PBEsol+U single point with band energies (40 atoms, 80 k-points, bands at 34 k-points, spin-polarised): 5 s on one H100 GPU.", "PBEsol+U DFPT permittivity and Born charges with their ground state (40 atoms, 30 k-points, further k-points of its own for the field's response, spin-polarised): 2.8 min on 16 vCPUs (Intel Xeon).", "phono3py and FourPhonon, phonon Boltzmann transport with three-phonon scattering and randomly sampled four-phonon processes, after a fit of force constants to given forces (40 atoms, 126 three-phonon q-points): 13 min on 16 vCPUs (AMD EPYC).", "Together these used 56 vCPU-hours and 5 s of an H100."]}}